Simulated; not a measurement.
{"film": "amorphous In–Ga–Zn oxide (In:Ga:Zn = 2:1:1)", "defect": "an oxygen vacancy", "method": "Plane-wave PAW DFT in VASP 6.6.1, with the potentials In_d, Ga_d_GW, Zn, O and H, at 450 eV, in a periodic amorphous cell of about 72 metal atoms, made self-consistent at the one k-point (¼, ¼, ¼). Each run begins with a rough one in PBEsol, which in a charged cell gives a BRMIX warning, as it starts from neutral atoms. Every run is a single point at a structure that r²SCAN relaxed in our DFT code, in a cell that a learned potential had quenched. A defect's structure is a minimum from a search about one site. It needn't be the lowest there, nor its charge the stable one. The cell has one defect for about 100 O, and a uniform background cancels any charge. Its O are matched to the perfect film's by the least movement, which also names any vacant site, and a distance from the defect is from the nearest of that site and its H. r²SCAN and LAK are meta-GGAs, and HSE06 is a screened hybrid. A quadrupole coupling, as NMR sees it, is C_Q = eQV_zz/h, where V_zz is the largest principal value in size of the electric field gradient at the nucleus, with the atoms at rest and no spin. η is that tensor's asymmetry, from 0 to 1, and near 1 the sign of C_Q means little. Q is 2.85783 for ²H, −25.58 for ¹⁷O, 772 for ¹¹⁵In, 107 for ⁷¹Ga and 122 for ⁶⁷Zn, in mb (Pyykkö, Mol. Phys. 116, 1328, 2018), the last good to 8%. The cores are frozen, so their polarisation is left out. The atoms described are any H, any hydroxyl's O, the nearest metal to any H on metal and, where electrons are trapped, the nearby metal or pair of metals whose spheres gain most s electrons in r²SCAN. Beside an H, those must also match the metals that hold the electrons in our DFT code. If that leaves no O or no metal, the most changed one is added, which is that within 4 Å whose 1s level the defect moves most, up or down. In, Ga and Zn count as bonded to O within 2.65, 2.35 and 2.5 Å, and to H within 2.45, 2.2 and 2.25, and H to O within 1.3.", "film's_making": "The film is modelled by 8 cubic, periodic and stoichiometric cells of 171 atoms, with no surface and no hydrogen of their own. A learned potential cooled each from a melt, at 10 K/ps from 1,900 to 700 K, at no pressure. r²SCAN relaxed the cells to zero pressure, though a cube keeps a shear stress of about 1 GPa, and aged them: it put a vacancy (neutral, and +2) or a proton at each O, or a hydride beside each metal atom, relaxed, undid that and relaxed again, and kept any form that was over 0.04 eV lower with no O–O or metal–metal bond. A wider search can still find lower ones. A sputtered or ALD film isn't made so, and its structure may differ.", "known_errors": "Against PySCF's r²SCAN with all electrons in 11 small molecules, the gradients at In, Ga and Zn were on average 10 to 12% too small with the usual potentials, and 2 to 4% with semicore ones, which free the next s and p shells. With either they were about 4% too small at O, and 3% too large at H. In four cells of amorphous InGaZnO₄, semicore potentials raised In's by 10%, Ga's by 9% and Zn's by 4%. No value here is corrected for that. In five defects' cells with the usual potentials, a cutoff of 600 eV or four k-points moved an element's in r²SCAN by under 1% on average. No larger cell was tried, and no second code has repeated a film.", "lab_check": "Against seven measured couplings of Zn, Ga and O in crystalline oxides and hydroxides, r²SCAN's median miss was 20%, which misses our bar of 15%, LAK's 20% and HSE06's 18%. r²SCAN's were 20 to 26% too small at three Ga, 43% at the one Zn, and up to 17% too large at three O. With semicore potentials, which we tried afterwards, its median miss was 18%. We found none at In or H, or in a film.", "series": "Quadrupole couplings: oxygen vacancies in amorphous In–Ga–Zn oxide (In:Ga:Zn = 2:1:1)", "cell": {"name": "cell 5, site 170", "atoms_with_no_defect": "In36 Ga18 Zn18 O99", "side_Å": 13.19, "film's_density_g/cm³": 6.1}, "charge": "+2", "metals_about_the_vacant_site_in_the_perfect_film": "InGaZn2", "atoms_within_4_Å_of_the_defect_or_described_below,_by_their_numbers_in_this_cell,_xyz_in_Å": "the vacant site: 0.00 0.00 0.00; Zn 62: -1.36 0.99 -0.87; O 126: -0.67 -1.13 -1.52; O 150: -1.40 1.34 0.99; In 35: 0.37 1.08 2.06; Zn 59: -1.77 -2.11 -0.11; Ga 53: 1.01 -1.72 -1.92; O 111: 2.38 0.24 1.67; O 86: 2.17 1.96 -0.61; O 154: -0.37 2.36 -1.81; O 87: 1.92 -2.46 -0.51; O 127: -3.01 -1.01 0.88; O 122: -0.53 -3.13 0.91; O 107: 1.80 -0.34 -2.83; O 163: -0.19 -0.49 3.36; O 133: -2.97 0.41 -1.85; Ga 50: 2.46 1.26 -2.24; O 149: 0.26 3.50 1.20; In 14: 0.94 3.67 -0.86; In 10: 3.31 -1.82 0.92; In 15: -2.21 -1.27 -3.00; In 27: -0.24 -2.63 2.92; Zn 55: -3.32 1.39 1.70", "about_this_form": ["The film doesn't go back once this defect is undone, so its changes include a lasting rearrangement."], "nuclei": [{"nucleus": "¹⁷O of atom 126", "is": "the most changed O within 4 Å", "neighbours_(and_how_many_O_each_metal_has)": "Ga at 1.83 Å (4 O), Zn at 2.04 Å (4 O), In at 2.13 Å (5 O), Zn at 2.32 Å (4 O)", "from_the_defect_Å": 2.01, "in_the_perfect_film": "Ga at 1.81 Å (4 O), Zn at 1.95 Å (4 O), In at 2.04 Å (5 O)", "moved_from_there_Å": 0.81, "in_the_perfect_film_in_r²SCAN": {"C_Q_MHz": 4.02, "η": 0.66}, "C_Q_MHz": {"r²SCAN": -2.54, "LAK": 2.32, "HSE06": -2.7}, "η": {"r²SCAN": 0.96, "LAK": 1.0, "HSE06": 0.95}}, {"nucleus": "⁶⁷Zn of atom 62", "is": "the most changed metal within 4 Å", "neighbours": "O at 1.89, 1.94, 1.97 and 2.32 Å; nearest metal Zn at 3.21 Å", "from_the_defect_Å": 1.89, "in_the_perfect_film": "O at 1.92, 1.94, 2.00 and 2.03 Å; nearest metal Zn at 3.00 Å", "moved_from_there_Å": 0.33, "in_the_perfect_film_in_r²SCAN": {"C_Q_MHz": -10.3, "η": 0.7}, "C_Q_MHz": {"r²SCAN": 32.8, "LAK": 33.5, "HSE06": 33.4}, "η": {"r²SCAN": 0.34, "LAK": 0.33, "HSE06": 0.36}}], "other_atoms_within_4_Å": {"columns": "the atom (and its neighbours), its distance from the defect in Å, C_Q in MHz in the perfect film in r²SCAN, the same here in r²SCAN, LAK and HSE06, and η here in r²SCAN", "rows": ["O 150 (InZn2) 2.18 4.75 6.08 5.83 6.32 0.61", "In 35 (5 O) 2.36 100 251 245 266 0.94", "Zn 59 (4 O) 2.76 -25.6 26.5 27.1 27.1 0.66", "Ga 53 (4 O) 2.77 14.8 18.4 18.5 19.1 0.13", "O 111 (In4) 2.92 2.55 -3.08 -2.91 -3.26 0.23", "O 86 (In2Ga) 2.99 4.76 4.39 4.03 4.62 0.25", "O 154 (InGaZn) 2.99 5.31 5.49 5.12 5.70 0.14", "O 87 (InGa2) 3.16 4.89 5.53 5.17 5.76 0.42", "O 127 (In2Zn, was In2Zn2) 3.30 2.64 3.04 2.88 3.16 0.53", "O 122 (InGaZn) 3.30 5.73 5.68 5.27 5.89 0.44", "O 107 (InGa2) 3.37 4.12 3.64 3.38 3.83 0.54", "O 163 (In3Zn) 3.40 -2.80 2.20 2.09 2.38 0.88", "O 133 (In2Zn2) 3.52 -1.02 1.71 1.65 1.71 0.30", "Ga 50 (4 O) 3.56 -14.5 -13.7 -13.8 -14.3 0.75", "O 149 (In3Ga, was In2Ga) 3.71 3.64 -4.11 -3.93 -4.27 0.70", "In 14 (5 O) 3.88 -215 -271 -268 -286 0.40", "In 10 (6 O) 3.89 -85 -191 -190 -199 0.87", "In 15 (5 O) 3.94 258 248 245 260 0.33", "In 27 (6 O, was 5 O) 3.94 -309 225 223 235 0.97", "Zn 55 (4 O) 3.98 30.2 12.8 13.1 13.4 0.45"]}, "run_times": ["r²SCAN ground state, with core levels and field gradients, in VASP, 2 runs (170 to 171 atoms): 668 to 950 s each on 16 vCPUs (AMD EPYC, Intel Xeon).", "LAK ground state, with core levels and field gradients, in VASP (170 atoms): 806 s on 16 vCPUs (Intel Xeon).", "HSE06 ground state, with core levels and field gradients, in VASP (170 atoms): 4,270 s on 16 vCPUs (AMD EPYC)."]}